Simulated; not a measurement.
{"series": "A free film of cubic (fluorite, Fm-3m) CeO2 with (110) faces, 8 layers of cations thick, at its crystal's own lattice, with n × (NH3 taken up) on each face of the cell", "what_changes": "the number n", "about": "These values are gathered from the members' own records, and the series may have further members that aren't given here. A pair of members is compared in the methods that have both. The methods disagree on it if two put it in opposite orders, each by more than any stated margin, and it's otherwise too close to tell if one is within that margin. Signs are counted likewise. A percentage is null where the mean size is within the margin. Agreement between methods doesn't show that they're right.", "quantities": [{"quantity": "the mean surface energy of its two faces, against free NH3 at 0 K, in J/m²", "methods_and_checks": ["Single points, in VASP unless another code is named, on r²SCAN+rVV10 structures that the learned potential PET-MAD searched, at 0 K with static nuclei. One-shot HSE06 is HSE06's energy and levels on r²SCAN+rVV10's orbitals, without self-consistency. r²SCAN+rVV10's adsorption energies of water, with no vibrations, against 10 heats measured on oxides' powders: 39% off on average (our mark is 25%), and 10 are too large in size; the changes between them are 59% off (mark 50%), and 26 of 33 go the right way. This missed our marks. r²SCAN+rVV10's adsorption energies of water and ammonia, with no vibrations, against 6 from thermal desorption off single faces of TiO2 and MgO: 24% off on average (our mark is 25%), and 5 are too large in size; the changes between them are 40% off (mark 50%), and 6 of 6 go the right way. This met our marks. r²SCAN+rVV10's surface energies with water, against 7 measured on powders: 62% off on average (our mark is 25%), and 0 are too large in size; the changes between them are 92% off (mark 50%), and 13 of 17 go the right way. This missed our marks. A search with twice the effort, from another seed, found a lower form, by over 0.02 J/m², in 3 of 34 films with an ending or moved ions that keep their phase. The largest gain was 0.09 J/m², or 8% of their mean surface energy. The records give the forms so found, but a film with no such start may have missed as much."], "members": [{"member": "n = 1", "r²SCAN+rVV10": 1.096, "r²SCAN": 0.933, "PBEsol": 0.877, "LDA": 0.958, "one-shot HSE06": 0.919}, {"member": "n = 2", "r²SCAN+rVV10": 0.789, "r²SCAN": 0.685, "PBEsol": 0.637, "LDA": 0.611, "one-shot HSE06": 0.709}], "agreement": {"margin": 0.02, "all methods": {"on_each_member's_sign": {"agree": 2, "disagree": 0}, "on_each_pair's_order": {"agree": 1, "disagree": 0}}, "r²SCAN against r²SCAN+rVV10": {"on_each_member's_sign": {"agree": 2, "disagree": 0}, "on_each_pair's_order": {"agree": 1, "disagree": 0}, "mean_difference": -0.134, "mean_absolute_difference_as_percent_of_the_mean_size": 14.2, "mean_absolute_difference_in_changes_between_members_as_percent_of_their_mean_size": 19.2}, "PBEsol against r²SCAN+rVV10": {"on_each_member's_sign": {"agree": 2, "disagree": 0}, "on_each_pair's_order": {"agree": 1, "disagree": 0}, "mean_difference": -0.186, "mean_absolute_difference_as_percent_of_the_mean_size": 19.7, "mean_absolute_difference_in_changes_between_members_as_percent_of_their_mean_size": 21.8}, "LDA against r²SCAN+rVV10": {"on_each_member's_sign": {"agree": 2, "disagree": 0}, "on_each_pair's_order": {"agree": 1, "disagree": 0}, "mean_difference": -0.158, "mean_absolute_difference_as_percent_of_the_mean_size": 16.8, "mean_absolute_difference_in_changes_between_members_as_percent_of_their_mean_size": 13.0}, "one-shot HSE06 against r²SCAN+rVV10": {"on_each_member's_sign": {"agree": 2, "disagree": 0}, "on_each_pair's_order": {"agree": 1, "disagree": 0}, "mean_difference": -0.129, "mean_absolute_difference_as_percent_of_the_mean_size": 13.6, "mean_absolute_difference_in_changes_between_members_as_percent_of_their_mean_size": 31.6}}}, {"quantity": "the film's energy over the compound's usual crystal, against free NH3 at 0 K, in meV per cation", "methods_and_checks": ["Single points, in VASP unless another code is named, on r²SCAN+rVV10 structures that the learned potential PET-MAD searched, at 0 K with static nuclei. One-shot HSE06 is HSE06's energy and levels on r²SCAN+rVV10's orbitals, without self-consistency. r²SCAN+rVV10's adsorption energies of water, with no vibrations, against 10 heats measured on oxides' powders: 39% off on average (our mark is 25%), and 10 are too large in size; the changes between them are 59% off (mark 50%), and 26 of 33 go the right way. This missed our marks. r²SCAN+rVV10's adsorption energies of water and ammonia, with no vibrations, against 6 from thermal desorption off single faces of TiO2 and MgO: 24% off on average (our mark is 25%), and 5 are too large in size; the changes between them are 40% off (mark 50%), and 6 of 6 go the right way. This met our marks. r²SCAN+rVV10's surface energies with water, against 7 measured on powders: 62% off on average (our mark is 25%), and 0 are too large in size; the changes between them are 92% off (mark 50%), and 13 of 17 go the right way. This missed our marks. A search with twice the effort, from another seed, found a lower form, by over 0.02 J/m², in 3 of 34 films with an ending or moved ions that keep their phase. The largest gain was 0.09 J/m², or 8% of their mean surface energy. The records give the forms so found, but a film with no such start may have missed as much."], "members": [{"member": "n = 1", "r²SCAN+rVV10": 356.2, "r²SCAN": 303.2, "PBEsol": 285.1, "LDA": 311.3, "one-shot HSE06": 298.5}, {"member": "n = 2", "r²SCAN+rVV10": 256.5, "r²SCAN": 222.6, "PBEsol": 207.0, "LDA": 198.6, "one-shot HSE06": 230.2}], "agreement": {"margin": 3.0, "all methods": {"on_each_member's_sign": {"agree": 2, "disagree": 0}, "on_each_pair's_order": {"agree": 1, "disagree": 0}}, "r²SCAN against r²SCAN+rVV10": {"on_each_member's_sign": {"agree": 2, "disagree": 0}, "on_each_pair's_order": {"agree": 1, "disagree": 0}, "mean_difference": -43.5, "mean_absolute_difference_as_percent_of_the_mean_size": 14.2, "mean_absolute_difference_in_changes_between_members_as_percent_of_their_mean_size": 19.2}, "PBEsol against r²SCAN+rVV10": {"on_each_member's_sign": {"agree": 2, "disagree": 0}, "on_each_pair's_order": {"agree": 1, "disagree": 0}, "mean_difference": -60.3, "mean_absolute_difference_as_percent_of_the_mean_size": 19.7, "mean_absolute_difference_in_changes_between_members_as_percent_of_their_mean_size": 21.7}, "LDA against r²SCAN+rVV10": {"on_each_member's_sign": {"agree": 2, "disagree": 0}, "on_each_pair's_order": {"agree": 1, "disagree": 0}, "mean_difference": -51.4, "mean_absolute_difference_as_percent_of_the_mean_size": 16.8, "mean_absolute_difference_in_changes_between_members_as_percent_of_their_mean_size": 13.0}, "one-shot HSE06 against r²SCAN+rVV10": {"on_each_member's_sign": {"agree": 2, "disagree": 0}, "on_each_pair's_order": {"agree": 1, "disagree": 0}, "mean_difference": -42.0, "mean_absolute_difference_as_percent_of_the_mean_size": 13.7, "mean_absolute_difference_in_changes_between_members_as_percent_of_their_mean_size": 31.5}}}, {"quantity": "the film's gap, in eV", "methods_and_checks": ["Single points, in VASP unless another code is named, on r²SCAN+rVV10 structures that the learned potential PET-MAD searched, at 0 K with static nuclei. One-shot HSE06 is HSE06's energy and levels on r²SCAN+rVV10's orbitals, without self-consistency. The crystals' ionisation energies in HSE06, one-shot or self-consistent, against 9 from photoemission on oxides and GaN: 7% off on average (our mark is 10%), and 3 are too large in size; the changes between them are 71% off (mark 50%), and 24 of 27 go the right way. This missed our marks. A search with twice the effort, from another seed, found a lower form, by over 0.02 J/m², in 3 of 34 films with an ending or moved ions that keep their phase. The largest gain was 0.09 J/m², or 8% of their mean surface energy. The records give the forms so found, but a film with no such start may have missed as much. With hydrogen on the faces, the levels depend on which of several nearly tied arrangements is lowest. In 33 of our first 94 watered films with several forms, those within 0.1 eV of each other differed by over 0.5 eV in the vacuum's step, and by up to 1.9 eV, or 30% of an ionisation energy. One-shot gaps are wider than self-consistent ones by 10% in TiO2, 32% in CeO2, and within 5% of them in our other compounds that had both."], "members": [{"member": "n = 1", "r²SCAN+rVV10": 1.85, "one-shot HSE06": 4.16}, {"member": "n = 2", "r²SCAN+rVV10": 1.93, "one-shot HSE06": 4.24}], "agreement": {"margin": 0.05, "one-shot HSE06 against r²SCAN+rVV10": {"on_each_member's_sign": {"agree": 2, "disagree": 0}, "on_each_pair's_order": {"agree": 1, "disagree": 0}, "mean_difference": 2.31, "mean_absolute_difference_as_percent_of_the_mean_size": 122.2, "mean_absolute_difference_in_changes_between_members_as_percent_of_their_mean_size": 0.0}}}, {"quantity": "the crystal's ionisation energy through the film's faces, as their mean, in eV", "methods_and_checks": ["Single points, in VASP unless another code is named, on r²SCAN+rVV10 structures that the learned potential PET-MAD searched, at 0 K with static nuclei. One-shot HSE06 is HSE06's energy and levels on r²SCAN+rVV10's orbitals, without self-consistency. The crystals' ionisation energies in HSE06, one-shot or self-consistent, against 9 from photoemission on oxides and GaN: 7% off on average (our mark is 10%), and 3 are too large in size; the changes between them are 71% off (mark 50%), and 24 of 27 go the right way. This missed our marks. A search with twice the effort, from another seed, found a lower form, by over 0.02 J/m², in 3 of 34 films with an ending or moved ions that keep their phase. The largest gain was 0.09 J/m², or 8% of their mean surface energy. The records give the forms so found, but a film with no such start may have missed as much. With hydrogen on the faces, the levels depend on which of several nearly tied arrangements is lowest. In 33 of our first 94 watered films with several forms, those within 0.1 eV of each other differed by over 0.5 eV in the vacuum's step, and by up to 1.9 eV, or 30% of an ionisation energy. One-shot gaps are wider than self-consistent ones by 10% in TiO2, 32% in CeO2, and within 5% of them in our other compounds that had both."], "members": [{"member": "n = 1", "r²SCAN+rVV10": 4.89, "one-shot HSE06": 5.42}, {"member": "n = 2", "r²SCAN+rVV10": 4.46, "one-shot HSE06": 4.99}], "agreement": {"margin": 0.05, "one-shot HSE06 against r²SCAN+rVV10": {"on_each_member's_sign": {"agree": 2, "disagree": 0}, "on_each_pair's_order": {"agree": 1, "disagree": 0}, "mean_difference": 0.53, "mean_absolute_difference_as_percent_of_the_mean_size": 11.3, "mean_absolute_difference_in_changes_between_members_as_percent_of_their_mean_size": 0.0}}}, {"quantity": "the energy of the change from the bare film, against free NH3 at 0 K, in eV for each (NH3 taken up)", "methods_and_checks": ["Single points, in VASP unless another code is named, on r²SCAN+rVV10 structures that the learned potential PET-MAD searched, at 0 K with static nuclei. One-shot HSE06 is HSE06's energy and levels on r²SCAN+rVV10's orbitals, without self-consistency. r²SCAN+rVV10's adsorption energies of water, with no vibrations, against 10 heats measured on oxides' powders: 39% off on average (our mark is 25%), and 10 are too large in size; the changes between them are 59% off (mark 50%), and 26 of 33 go the right way. This missed our marks. r²SCAN+rVV10's adsorption energies of water and ammonia, with no vibrations, against 6 from thermal desorption off single faces of TiO2 and MgO: 24% off on average (our mark is 25%), and 5 are too large in size; the changes between them are 40% off (mark 50%), and 6 of 6 go the right way. This met our marks. r²SCAN+rVV10's surface energies with water, against 7 measured on powders: 62% off on average (our mark is 25%), and 0 are too large in size; the changes between them are 92% off (mark 50%), and 13 of 17 go the right way. This missed our marks. A search with twice the effort, from another seed, found a lower form, by over 0.02 J/m², in 3 of 34 films with an ending or moved ions that keep their phase. The largest gain was 0.09 J/m², or 8% of their mean surface energy. The records give the forms so found, but a film with no such start may have missed as much."], "members": [{"member": "n = 1", "r²SCAN+rVV10": -0.88, "r²SCAN": -0.739, "PBEsol": -0.72, "LDA": -0.995, "one-shot HSE06": -0.633}, {"member": "n = 2", "r²SCAN+rVV10": -0.839, "r²SCAN": -0.692, "PBEsol": -0.672, "LDA": -0.949, "one-shot HSE06": -0.59}], "agreement": {"margin": 0.03, "all methods": {"on_each_member's_sign": {"agree": 2, "disagree": 0}, "on_each_pair's_order": {"agree": 1, "disagree": 0}}, "r²SCAN against r²SCAN+rVV10": {"on_each_member's_sign": {"agree": 2, "disagree": 0}, "on_each_pair's_order": {"agree": 1, "disagree": 0}, "mean_difference": 0.144, "mean_absolute_difference_as_percent_of_the_mean_size": 16.8, "mean_absolute_difference_in_changes_between_members_as_percent_of_their_mean_size": 14.6}, "PBEsol against r²SCAN+rVV10": {"on_each_member's_sign": {"agree": 2, "disagree": 0}, "on_each_pair's_order": {"agree": 1, "disagree": 0}, "mean_difference": 0.163, "mean_absolute_difference_as_percent_of_the_mean_size": 19.0, "mean_absolute_difference_in_changes_between_members_as_percent_of_their_mean_size": 17.1}, "LDA against r²SCAN+rVV10": {"on_each_member's_sign": {"agree": 2, "disagree": 0}, "on_each_pair's_order": {"agree": 1, "disagree": 0}, "mean_difference": -0.112, "mean_absolute_difference_as_percent_of_the_mean_size": 13.1, "mean_absolute_difference_in_changes_between_members_as_percent_of_their_mean_size": 12.2}, "one-shot HSE06 against r²SCAN+rVV10": {"on_each_member's_sign": {"agree": 2, "disagree": 0}, "on_each_pair's_order": {"agree": 1, "disagree": 0}, "mean_difference": 0.248, "mean_absolute_difference_as_percent_of_the_mean_size": 28.9, "mean_absolute_difference_in_changes_between_members_as_percent_of_their_mean_size": 4.9}}}, {"quantity": "the mean surface stress, in N/m", "methods_and_checks": ["Single points, in VASP unless another code is named, on r²SCAN+rVV10 structures that the learned potential PET-MAD searched, at 0 K with static nuclei. One-shot HSE06 is HSE06's energy and levels on r²SCAN+rVV10's orbitals, without self-consistency. It hasn't been checked against measurements. A search with twice the effort, from another seed, found a lower form, by over 0.02 J/m², in 3 of 34 films with an ending or moved ions that keep their phase. The largest gain was 0.09 J/m², or 8% of their mean surface energy. The records give the forms so found, but a film with no such start may have missed as much."], "members": [{"member": "n = 1", "r²SCAN+rVV10": 1.4}, {"member": "n = 2", "r²SCAN+rVV10": 1.03}]}]}